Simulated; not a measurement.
{"material": "P4/mmm NbRu(101) on Pm-3m BaMoO₃(100)", "family": "joints between two conductors", "design": {"substrate": "BaMoO3", "film": "NbRu", "fit": 1}, "method": "One abrupt interface between two stoichiometric slabs in vacuum, at 0 K, with the film strained to the substrate. Indices are on the axes of each space group's standard setting. Each crystal was relaxed beforehand in r²SCAN+rVV10 in VASP. The learned potential PET-MAD ranked its faces and endings, and with D3 chose the arrangement, and but for magnetic metals and some other magnets set the film's thinning and inner displacements and each slab's far face, which DFT holds as they are. r²SCAN+rVV10 in our DFT code (PAW, 480 eV, dipole correction) relaxed up to 6 Å on each side of the interface, and the same atoms of each slab alone, for up to three pairs of endings. The values are those of the pair with the highest work of separation less the cost of its two cuts, which is the potential's less what the bare slabs gain in DFT.", "check_against_measurements": {"summary": "The works were compared with published values for 30 pairs. The 6 pairs of solid elements, whose values rest on estimated surface energies, were 0.27 J/m² off (root mean square), but the 24 of a metal on a carbide, nitride or boride, mostly measured as liquid drops and then raised by 28% (the median by which the solid metals' calculated surface energies exceed their liquids' measured surface tensions), were 1.3 J/m² too high on average, and their differences hardly beat predicting none (1.15 against 1.26 J/m²). The work functions of 41 faces, nearly all of elements, were 0.31 eV off, and 0.11 eV too low on average. Works between other compounds, and the distance, are unchecked. About a fifth of the library was added after this comparison: most of its magnets, ordered alloys and semimetals, every crystal of over 24 atoms, and those with Pr, Nd or a noble gas.", "properties": {"work of separation": {"bar": "missed, with an error in a change of 1.18 J/m², against a bar of 0.45 and 1.44 for predicting no change", "least_change_taken_as_resolved": "1.45 J/m²"}, "contact potential": {"bar": "missed, with an error in a change of 0.41 eV, against a bar of 0.30 and 0.82 for predicting no change", "least_change_taken_as_resolved": "0.45 eV"}}}, "warnings": ["Nothing tests how far the two crystals would react in time, or whether this interface could be grown. Other faces, endings or oxygen contents can give very different values."], "caution": "Some of these results are doubtful; see the notes after them.", "substrate": {"formula": "BaMoO3", "space_group": "Pm-3m", "lattice_lengths_A": [4.03, 4.03, 4.03], "face": "(100)", "cells_in_the_ending": 1, "outer_planes_before_relaxing": "MoO₂, BaO at 2.0 Å", "on_the_relaxed_bare_face": "each element's outermost atom lies at a depth of 0.0 Å for O, 0.1 Å for Mo and 1.9 Å for Ba", "bare_work_function_eV": 3.26}, "film": {"formula": "NbRu", "space_group": "P4/mmm", "lattice_lengths_A": [3.039, 3.039, 3.399], "face": "(101)", "cells_in_the_ending": 1, "outer_planes_before_relaxing": "NbRu, NbRu at 2.3 Å", "on_the_relaxed_bare_face": "each element's outermost atom lies at a depth of 0.0 Å for Nb and 0.3 Å for Ru", "note": "The lattice lengths are the unstrained crystal's, and the bare levels the strained film's.", "bare_work_function_eV": 4.52}, "fit": "6 cells of NbRu(101) on 5 of BaMoO₃(100), with [10-1] along [012], in 81.2 Å² and 147 atoms; the film is strained by −1.1% and −1.2% in the plane and +1.5% along its normal", "values": {"work_of_separation_J_per_m2": 3.06, "shortest_distance_across_A": 2.09, "contact_potential_eV": 1.26}, "standard_errors": {}, "definitions": {"work_of_separation_J_per_m2": "The energy to part the interface into two relaxed slabs, with the film still strained.", "shortest_distance_across_A": "The shortest distance between an atom of the substrate and one of the film.", "contact_potential_eV": "The film's work function less the substrate's, on the bare faces that join."}, "search": ["the learned potential PET-MAD, with D3's dispersion, relaxed 32 placings of 2 pairs of endings, and has a work of separation of 3.24 J/m² for this one", "BaMoO₃ ends, before relaxing and in one cell of its face, in MoO₂, BaO at 2.0 Å", "NbRu ends, before relaxing and in one cell of its face, in NbRu, NbRu at 2.3 Å"], "other_endings": [], "bonding": "shortest distance across 2.09 Å (Nb–O, the film's atom first); contacts within 1.17 times their covalent radii and 0.7 Å of both atoms' shortest: Nb–O 9.9 per nm² at 2.09–2.30 Å, Ru–Mo 8.6 per nm² at 2.34–3.09 Å, Nb–Mo 7.4 per nm² at 2.53–2.61 Å", "structure": {"cell_A": [[4.03, 8.06, 0.0], [-8.06, 4.03, 0.0], [0.0, 0.0, 38.4]], "symbols": "Ba O Mo O O Ba O Mo O O Ba O Mo O O Ba O Mo O O Ba O Mo O O Ba O Mo O O Ba O Mo O O Ba O Mo O O Ba O Mo O O Ba O Mo O O Ba O Mo O O Ba O Mo O O Ba O Mo O O Ba O Mo O O Ba O Mo O O Nb Ru Nb Ru Nb Ru Nb Ru Nb Ru Nb Ru Nb Ru Nb Ru Nb Ru Nb Ru Nb Ru Nb Ru Nb Ru Nb Ru Nb Ru Nb Ru Nb Ru Nb Ru Nb Ru Nb Ru Nb Ru Nb Ru Nb Ru Nb Ru Nb Ru Nb Ru Nb Ru Nb Ru Nb Ru Nb Ru Nb Ru Nb Ru Nb Ru Nb Ru Nb Ru Nb Ru", "substrate_atoms": 75, "positions_from_the_learned_potential_A": [[-4.03, 4.03, 7.36], [-2.01, 6.04, 7.28], [-2.02, 6.04, 9.29], [-4.03, 6.04, 9.27], [-2.01, 4.03, 9.27], [-4.03, 4.03, 11.33], [-2.01, 6.05, 11.32], [-2.02, 6.06, 13.33], [-4.03, 6.05, 13.33], [-2.01, 4.03, 13.34], [-4.11, 4.0, 15.35], [-2.01, 6.18, 15.3], [-2.15, 5.89, 17.37], [-4.11, 6.22, 17.35], [-2.05, 4.02, 17.04], [-4.03, 8.06, 7.36], [-2.01, 10.07, 7.28], [-2.02, 10.07, 9.29], [-4.03, 10.07, 9.27], [-2.01, 8.06, 9.27], [-4.03, 8.06, 11.33], [-2.01, 10.08, 11.32], [-2.01, 10.06, 13.33], [-4.03, 10.07, 13.34], [-2.01, 8.06, 13.31], [-4.08, 8.1, 15.4], [-1.97, 10.02, 15.39], [-2.02, 9.98, 17.53], [-4.04, 10.0, 17.41], [-2.2, 7.97, 17.84], [-4.03, 12.09, 7.36], [-6.04, 6.04, 7.28], [-6.05, 6.04, 9.29], [0.0, 2.01, 9.27], [-6.04, 4.03, 9.27], [4.03, 8.06, 11.33], [-6.04, 6.05, 11.32], [-6.04, 6.05, 13.33], [0.0, 2.02, 13.32], [-6.04, 4.02, 13.32], [-3.98, 12.04, 15.36], [-6.04, 6.05, 15.35], [-6.07, 6.04, 17.52], [0.07, 1.91, 17.3], [-5.93, 4.0, 17.41], [0.0, 4.03, 7.36], [2.02, 6.04, 7.28], [2.01, 6.04, 9.29], [0.0, 6.04, 9.27], [-6.04, 8.06, 9.27], [-0.0, 4.03, 11.33], [2.02, 6.05, 11.32], [2.01, 6.05, 13.33], [-0.0, 6.05, 13.32], [-6.04, 8.07, 13.33], [0.06, 4.07, 15.36], [1.97, 6.06, 15.39], [2.01, 6.13, 17.55], [-0.12, 6.09, 17.42], [1.86, 4.06, 17.45], [0.0, 8.06, 7.36], [-2.01, 2.01, 7.28], [-2.02, 2.01, 9.29], [0.0, 10.07, 9.27], [2.02, 8.06, 9.27], [-0.0, 8.06, 11.33], [-2.01, 2.02, 11.32], [-2.02, 2.01, 13.32], [-0.0, 10.07, 13.31], [2.02, 8.05, 13.31], [0.02, 8.04, 15.44], [-2.04, 1.93, 15.25], [-1.9, 2.13, 17.3], [0.1, 9.94, 17.41], [2.37, 8.12, 17.36], [-2.45, 9.9, 31.12], [-2.11, 7.21, 30.87], [-3.46, 7.87, 28.77], [-1.1, 9.23, 28.88], [-2.49, 9.81, 26.5], [-2.16, 7.12, 26.5], [-3.72, 7.31, 24.29], [-1.41, 8.64, 24.06], [-2.79, 9.3, 21.86], [-2.37, 6.63, 21.88], [-3.62, 7.12, 19.29], [-1.5, 8.66, 19.82], [-4.47, 5.87, 31.12], [-4.13, 3.18, 30.87], [-5.47, 3.84, 28.77], [-3.12, 5.2, 28.88], [-4.51, 5.78, 26.5], [-4.17, 3.09, 26.5], [-5.79, 3.28, 24.26], [-3.43, 4.61, 24.09], [-4.73, 5.3, 21.97], [-4.49, 2.56, 21.9], [-5.83, 3.52, 19.49], [-3.38, 4.62, 19.92], [0.24, 8.55, 31.12], [0.58, 5.87, 30.87], [-0.77, 6.53, 28.77], [1.58, 7.88, 28.88], [0.19, 8.46, 26.5], [0.53, 5.78, 26.5], [-1.06, 5.97, 24.28], [1.28, 7.28, 24.08], [-0.07, 7.97, 21.91], [0.31, 5.25, 21.98], [-0.74, 5.9, 19.47], [1.38, 7.38, 19.93], [-1.78, 4.52, 31.12], [-1.44, 1.84, 30.87], [-2.79, 2.5, 28.77], [-0.43, 3.85, 28.88], [-1.82, 4.43, 26.5], [-1.49, 1.75, 26.5], [-3.1, 1.94, 24.28], [-0.75, 3.26, 24.12], [-2.08, 3.93, 21.9], [-1.78, 1.26, 21.95], [-3.31, 1.96, 19.43], [-0.76, 3.27, 19.92], [2.92, 7.21, 31.12], [-4.8, 8.55, 30.87], [1.92, 5.19, 28.77], [-3.79, 10.57, 28.88], [2.88, 7.12, 26.5], [-4.84, 8.46, 26.5], [1.65, 4.62, 24.28], [-4.09, 9.98, 24.09], [2.64, 6.62, 21.88], [-5.07, 7.95, 21.93], [1.74, 4.43, 19.51], [-4.07, 10.06, 19.64], [0.91, 3.18, 31.12], [-6.81, 4.52, 30.87], [-0.1, 1.16, 28.77], [-5.8, 6.54, 28.88], [0.86, 3.09, 26.5], [-6.86, 4.43, 26.5], [-0.42, 0.58, 24.29], [-6.12, 5.95, 24.11], [0.55, 2.57, 21.98], [-7.16, 3.92, 21.91], [-0.6, 0.73, 19.13], [-6.13, 5.97, 19.98]], "relaxed_positions_A": [[-4.03, 4.03, 7.36], [-2.01, 6.04, 7.28], [-2.02, 6.04, 9.29], [-4.03, 6.04, 9.27], [-2.01, 4.03, 9.27], [-4.03, 4.03, 11.33], [-2.01, 6.05, 11.32], [-2.02, 6.05, 13.32], [-4.03, 6.04, 13.29], [-2.02, 4.03, 13.34], [-4.13, 3.99, 15.42], [-1.99, 6.14, 15.26], [-2.14, 5.9, 17.42], [-4.15, 6.13, 17.34], [-2.02, 4.03, 16.94], [-4.03, 8.06, 7.36], [-2.01, 10.07, 7.28], [-2.02, 10.07, 9.29], [-4.03, 10.07, 9.27], [-2.01, 8.06, 9.27], [-4.03, 8.06, 11.33], [-2.01, 10.08, 11.32], [-2.01, 10.06, 13.31], [-4.03, 10.07, 13.32], [-2.02, 8.06, 13.29], [-4.08, 8.08, 15.39], [-1.94, 10.05, 15.29], [-2.1, 9.95, 17.67], [-4.03, 10.07, 17.15], [-2.37, 7.97, 17.44], [-4.03, 12.09, 7.36], [-6.04, 6.04, 7.28], [-6.05, 6.04, 9.29], [0.0, 2.01, 9.27], [-6.04, 4.03, 9.27], [4.03, 8.06, 11.33], [-6.04, 6.05, 11.32], [-6.05, 6.04, 13.3], [-0.0, 2.02, 13.29], [-6.05, 4.02, 13.29], [-3.98, 12.06, 15.39], [-6.05, 6.04, 15.23], [-6.05, 6.04, 17.72], [0.12, 1.93, 17.34], [-5.96, 3.98, 17.58], [0.0, 4.03, 7.36], [2.02, 6.04, 7.28], [2.01, 6.04, 9.29], [0.0, 6.04, 9.27], [-6.04, 8.06, 9.27], [-0.0, 4.03, 11.33], [2.02, 6.05, 11.32], [2.01, 6.06, 13.31], [-0.0, 6.05, 13.29], [-6.05, 8.07, 13.29], [0.1, 4.07, 15.42], [1.94, 6.07, 15.29], [2.1, 6.17, 17.67], [-0.07, 6.17, 17.54], [1.92, 4.07, 17.58], [0.0, 8.06, 7.36], [-2.01, 2.01, 7.28], [-2.02, 2.01, 9.29], [0.0, 10.07, 9.27], [2.02, 8.06, 9.27], [-0.0, 8.06, 11.33], [-2.01, 2.02, 11.32], [-2.01, 2.01, 13.32], [0.0, 10.07, 13.29], [2.01, 8.05, 13.29], [-0.0, 8.06, 15.51], [-2.04, 1.92, 15.26], [-1.9, 2.16, 17.41], [0.06, 9.94, 17.53], [2.36, 8.14, 17.44], [-2.89, 9.0, 31.24], [-2.55, 6.32, 30.99], [-3.89, 6.98, 28.89], [-1.54, 8.33, 29.0], [-2.93, 8.92, 26.62], [-2.59, 6.23, 26.62], [-3.71, 7.34, 24.41], [-1.36, 8.72, 24.21], [-2.72, 9.39, 22.03], [-2.33, 6.7, 22.06], [-3.46, 7.26, 19.22], [-1.46, 8.67, 20.05], [-4.9, 4.97, 31.24], [-4.56, 2.29, 30.99], [-5.91, 2.95, 28.89], [-3.55, 4.3, 29.0], [-4.94, 4.89, 26.62], [-4.61, 2.2, 26.62], [-5.76, 3.32, 24.38], [-3.37, 4.67, 24.23], [-4.66, 5.39, 22.07], [-4.41, 2.7, 22.07], [-5.85, 3.5, 19.65], [-3.33, 4.68, 19.99], [-0.2, 7.66, 31.24], [0.14, 4.98, 30.99], [-1.21, 5.64, 28.89], [1.15, 6.99, 29.0], [-0.24, 7.57, 26.62], [0.09, 4.89, 26.62], [-1.03, 5.99, 24.38], [1.33, 7.36, 24.22], [-0.01, 8.05, 22.05], [0.37, 5.36, 22.07], [-0.74, 6.05, 19.51], [1.44, 7.44, 20.05], [-2.21, 3.63, 31.24], [-1.87, 0.95, 30.99], [-3.22, 1.61, 28.89], [-0.87, 2.96, 29.0], [-2.26, 3.54, 26.62], [-1.92, 0.86, 26.62], [-3.07, 1.97, 24.38], [-0.7, 3.34, 24.23], [-2.03, 4.02, 21.99], [-1.72, 1.36, 22.06], [-3.3, 2.0, 19.51], [-0.71, 3.37, 19.98], [2.49, 6.32, 31.24], [-5.23, 7.66, 30.99], [1.48, 4.29, 28.89], [-4.22, 9.68, 29.0], [2.44, 6.23, 26.62], [-5.28, 7.57, 26.62], [1.66, 4.64, 24.38], [-4.05, 10.05, 24.21], [2.7, 6.71, 22.03], [-5.04, 8.02, 22.07], [1.8, 4.55, 19.65], [-4.04, 10.07, 19.88], [0.47, 2.29, 31.24], [-7.25, 3.63, 30.99], [-0.53, 0.26, 28.89], [-6.24, 5.65, 29.0], [0.43, 2.2, 26.62], [-7.29, 3.54, 26.62], [-0.39, 0.63, 24.39], [-6.06, 6.02, 24.24], [0.6, 2.65, 22.07], [-7.06, 4.07, 22.08], [-0.59, 0.79, 19.21], [-6.05, 6.04, 20.06]], "largest_force_eV_per_A": 0.108}, "notes_on_the_results": {"warnings": ["The joined cell has rearranged, moving an atom of Nb in NbRu by 1.5 Å, and another search could end elsewhere.", "Relaxation hadn't settled in the joined cell (0.11 eV/Å)."]}, "run_times": ["structure search with the learned potential PET-MAD and D3 (147 atoms): 348 s on 16 vCPUs (AMD EPYC).", "r²SCAN+rVV10 relaxation of a slab in our DFT code, 4 runs (75 to 147 atoms): 269 to 4,158 s each on 16 vCPUs (AMD EPYC).", "r²SCAN+rVV10 single point of a slab in our DFT code, 2 runs (75 to 147 atoms): 138 to 1,804 s each on 16 vCPUs (AMD EPYC).", "r²SCAN+rVV10 relaxation of a slab in our DFT code (72 atoms): 108 s on 16 vCPUs (AMD EPYC).", "r²SCAN+rVV10 single point of a slab in our DFT code (72 atoms): 184 s on 16 vCPUs (AMD EPYC)."]}